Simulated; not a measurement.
{"material": "amorphous Si₅₉Mg₄₁ oxynitride with 36% N", "family": "silicate glasses and oxynitrides", "design": {"base": "Si", "second": "Mg", "second_percent": 41, "third": null, "third_percent": 0, "fourth": null, "fourth_percent": 0, "nitrogen": 36}, "nominal_atomic_percent": {"Mg": 17.47, "N": 20.66, "O": 36.74, "Si": 25.13}, "method": "One cell of this glass, which learned potentials quenched from the melt and DFT then relaxed. One cell's values scatter about the glass's. Springs kept the hot anions from pairing. So fast a quench leaves more disorder than a real glass has, and the composition may really crystallise or unmix. VASP then calculated the cells in r²SCAN+rVV10 at one k-point, without spin. A cell counts as relaxed if no force is over 0.15 eV/Å. A learned potential proposes how the ions follow a strain or a field, and directions in which it slides are pinned. That can leave one cell's modulus a fifth too high. The moduli are Voigt's averages, an upper bound. Neighbours are counted within 1.32 times the cation's usual distance to its three nearest anions, and their means are over the cations. The mean bond length averages each kind of bond's median. The formation energy is from the elements' crystals and molecules, whose runs had their own cutoff and k-meshes, with no correction. The electrons' responses are plain r²SCAN's. The spectrum is of independent electrons on a finer mesh, with the empty bands raised by HSE06's shift. Tauc's line is fitted where α is 30,000 to 200,000 per cm, and no gap is given where it ends well below the cells' lowest transitions. The index is at 633 nm, from ε∞ in a finite field, with that spectrum's dispersion.", "check_against_measurements": {"summary": "Against measurements on dense films and bulk glasses of oxides and oxynitrides, this method's mean error, and its root-mean-square error in a change, were: density 1% low and 5% (45 cases); Young's modulus 18% low and 21% (29 cases); index 1% high and 3% (34 cases); dielectric constant κ 3% low and 37% (76 cases); Tauc gap 13% low and 23% (31 cases, and 1 with no value). Over amorphous materials of all sorts, they were 1% high and 2% for 50 bond lengths, and 1% high and 13% for 53 coordination numbers. No formation energy or thermal conductivity was compared.", "properties": {"density": {"bar": "met", "least_change_taken_as_resolved": "12%"}, "Young's modulus": {"bar": "missed, with an error in a change of 21% (23% among films), against a bar of 11% and 64% for predicting no change", "least_change_taken_as_resolved": "26%"}, "refractive index": {"bar": "missed, with an error in a change of 4.1% among films, against a bar of 3.5% and 19% for predicting no change", "least_change_taken_as_resolved": "7%"}, "dielectric constant κ": {"bar": "missed, with an error in a change of 37% (45% among films), against a bar of 15% and 90% for predicting no change", "least_change_taken_as_resolved": "45%"}, "Tauc gap": {"bar": "missed, with an error in a change of 23%, against a bar of 9% and 39% for predicting no change", "least_change_taken_as_resolved": "26%"}, "mean bond length": {"bar": "missed, with an error in a change of 2.7% among films, against a bar of 2% and 22% for predicting no change", "least_change_taken_as_resolved": "4%"}, "mean coordination number": {"bar": "missed, with an error in a change of 13% (15% among films), against a bar of 10% and 69% for predicting no change", "least_change_taken_as_resolved": "17%"}}}, "atoms_in_the_cell": {"Mg": 17, "N": 20, "O": 37, "Si": 25}, "density_g_per_cm3": 2.894, "youngs_modulus_gpa": 137.522, "mean_coordination": 4.214, "mean_bond_length_angstrom": 1.844, "formation_energy_ev_per_atom": -2.318, "static_dielectric_constant": 8.94, "refractive_index": 1.746, "tauc_gap_ev": 5.425, "bulk_modulus_gpa": 88.179, "shear_modulus_gpa": 55.449, "electronic_dielectric_constant": 2.99, "hse06_gap_between_levels_at_gamma_ev": 4.281, "failures": [], "structure_from_the_learned_potential": {"cubic_cell_side_angstrom": 10.45, "positions_angstrom": {"Mg": [[2.17, 1.087, 3.332], [7.043, 1.292, 3.939], [6.162, 4.1, 7.153], [5.463, 7.287, 7.444], [2.33, 5.422, 9.93], [4.712, 0.459, 1.662], [8.679, 3.199, 5.666], [4.923, 3.323, 2.011], [4.129, 9.864, 5.542], [9.034, 9.663, 7.736], [5.908, 10.008, 9.244], [8.307, 3.586, 2.267], [1.592, 6.692, 6.874], [7.227, 9.147, 5.391], [1.884, 2.694, 9.82], [2.821, 3.294, 7.133], [8.935, 6.524, 2.217]], "N": [[5.352, 1.346, 8.388], [0.836, 8.201, 5.754], [8.355, 5.448, 10.136], [10.181, 4.727, 1.696], [9.586, 5.917, 7.613], [7.498, 4.91, 5.782], [6.173, 3.248, 3.855], [0.243, 9.083, 1.03], [0.538, 4.406, 9.469], [1.669, 7.834, 3.019], [4.633, 8.319, 8.939], [8.486, 7.67, 5.83], [0.784, 1.193, 0.141], [2.704, 10.065, 1.76], [8.136, 8.232, 1.38], [5.611, 9.115, 0.781], [5.266, 5.877, 4.241], [4.013, 3.569, 5.544], [5.424, 0.971, 5.437], [9.091, 8.251, 9.212]], "O": [[2.347, 0.07, 5.104], [4.133, 8.439, 3.46], [8.81, 2.22, 3.608], [6.63, 8.211, 3.449], [2.222, 9.572, 9.59], [7.251, 6.59, 7.939], [0.263, 0.035, 3.418], [9.841, 3.28, 7.234], [9.455, 1.197, 8.451], [10.281, 1.744, 5.557], [4.795, 2.075, 0.471], [0.146, 6.094, 4.59], [6.086, 3.926, 9.179], [6.605, 0.175, 2.475], [2.273, 7.04, 8.689], [6.564, 4.091, 1.24], [2.398, 4.001, 0.918], [0.37, 10.373, 7.046], [5.383, 8.263, 5.671], [9.011, 2.812, 0.181], [5.714, 6.294, 10.423], [4.078, 1.836, 3.232], [2.869, 9.145, 7.114], [7.042, 10.104, 7.293], [7.221, 2.404, 6.709], [7.837, 5.312, 3.194], [1.555, 4.783, 7.057], [1.572, 2.039, 7.813], [1.187, 2.67, 2.954], [2.105, 5.151, 3.102], [8.421, 0.054, 4.781], [2.82, 6.301, 5.215], [8.624, 0.135, 0.085], [9.617, 8.134, 3.484], [3.572, 3.436, 8.974], [4.714, 5.609, 6.926], [3.546, 7.418, 0.985]], "Si": [[2.971, 8.51, 8.658], [6.269, 1.132, 6.97], [4.939, 7.744, 0.084], [4.836, 2.421, 4.608], [9.117, 8.989, 0.292], [9.938, 7.591, 5.022], [3.043, 8.444, 2.212], [9.638, 1.358, 10.106], [1.299, 4.042, 2.169], [8.215, 6.2, 6.567], [4.94, 2.623, 9.396], [0.124, 1.653, 7.252], [0.364, 8.942, 2.718], [9.643, 0.968, 4.266], [8.677, 6.665, 8.924], [6.684, 4.96, 10.368], [1.503, 10.168, 0.48], [0.16, 4.563, 7.84], [9.716, 4.366, 0.114], [6.71, 4.853, 4.233], [6.839, 9.076, 1.983], [4.135, 5.264, 5.44], [5.329, 7.572, 4.162], [1.665, 6.393, 3.992], [1.529, 9.628, 6.184]]}}, "structure_relaxed_by_dft": {"cubic_cell_side_angstrom": 10.448, "positions_angstrom": {"Mg": [[2.166, 1.081, 3.329], [7.042, 1.299, 3.944], [6.177, 4.11, 7.165], [5.455, 7.278, 7.439], [2.344, 5.401, 9.909], [4.717, 0.459, 1.669], [8.69, 3.19, 5.662], [4.916, 3.316, 2.013], [4.122, 9.858, 5.537], [9.017, 9.683, 7.738], [5.908, 10.013, 9.241], [8.318, 3.579, 2.262], [1.616, 6.698, 6.871], [7.218, 9.151, 5.389], [1.891, 2.688, 9.817], [2.831, 3.305, 7.138], [8.935, 6.524, 2.235]], "N": [[5.344, 1.355, 8.384], [0.828, 8.202, 5.758], [8.353, 5.443, 10.121], [10.186, 4.734, 1.699], [9.576, 5.912, 7.604], [7.493, 4.901, 5.768], [6.156, 3.246, 3.845], [0.247, 9.076, 1.018], [0.541, 4.403, 9.465], [1.661, 7.821, 3.003], [4.635, 8.317, 8.94], [8.467, 7.661, 5.818], [0.778, 1.195, 0.148], [2.703, 10.059, 1.756], [8.141, 8.23, 1.381], [5.62, 9.113, 0.782], [5.259, 5.875, 4.231], [3.988, 3.566, 5.522], [5.423, 0.967, 5.437], [9.083, 8.256, 9.198]], "O": [[2.34, 0.077, 5.109], [4.124, 8.443, 3.467], [8.811, 2.228, 3.616], [6.629, 8.219, 3.454], [2.233, 9.589, 9.58], [7.239, 6.586, 7.928], [0.257, 0.027, 3.407], [9.856, 3.279, 7.221], [9.448, 1.213, 8.453], [10.282, 1.724, 5.563], [4.784, 2.072, 0.475], [0.145, 6.095, 4.6], [6.09, 3.922, 9.18], [6.611, 0.183, 2.477], [2.268, 7.042, 8.7], [6.565, 4.08, 1.24], [2.401, 3.993, 0.925], [0.376, 10.373, 7.07], [5.38, 8.26, 5.676], [9.005, 2.82, 0.189], [5.72, 6.289, 10.417], [4.077, 1.814, 3.227], [2.87, 9.129, 7.108], [7.037, 10.104, 7.294], [7.222, 2.409, 6.706], [7.827, 5.305, 3.179], [1.57, 4.796, 7.065], [1.585, 2.044, 7.824], [1.179, 2.665, 2.965], [2.109, 5.136, 3.12], [8.418, 0.053, 4.783], [2.82, 6.312, 5.212], [8.619, 0.136, 0.086], [9.609, 8.124, 3.48], [3.574, 3.463, 8.985], [4.715, 5.597, 6.917], [3.561, 7.409, 0.991]], "Si": [[2.976, 8.511, 8.663], [6.264, 1.137, 6.97], [4.946, 7.742, 0.086], [4.826, 2.413, 4.606], [9.117, 8.983, 0.284], [9.927, 7.594, 5.024], [3.039, 8.44, 2.209], [9.63, 1.363, 10.11], [1.299, 4.04, 2.176], [8.209, 6.191, 6.554], [4.936, 2.627, 9.399], [0.132, 1.656, 7.257], [0.353, 8.93, 2.706], [9.642, 0.965, 4.263], [8.669, 6.667, 8.913], [6.692, 4.958, 10.369], [1.503, 10.167, 0.478], [0.166, 4.569, 7.836], [9.721, 4.375, 0.115], [6.703, 4.846, 4.221], [6.847, 9.081, 1.984], [4.125, 5.257, 5.429], [5.325, 7.572, 4.163], [1.66, 6.392, 3.987], [1.525, 9.627, 6.19]]}}, "run_times": ["melt and quench on the learned potential PET-MAD-S 1.6 (with VASP's single points, to correct its pressure), 6 runs (96 to 99 atoms): 5,670 to 6,690 s each on 4 vCPUs (AMD EPYC).", "r²SCAN+rVV10 relaxation in VASP, 6 runs (96 to 99 atoms): 228 to 336 s each on 16 vCPUs (AMD EPYC, Intel Xeon).", "r²SCAN response to a field in VASP, 4 runs (96 to 99 atoms): 773 to 982 s each on 16 vCPUs (AMD EPYC).", "r²SCAN+rVV10 force constants in VASP, 4 runs (96 to 99 atoms): 386 to 585 s each on 16 vCPUs (AMD EPYC, Intel Xeon).", "r²SCAN+rVV10 elastic constants in VASP, 6 runs (96 to 99 atoms): 530 to 942 s each on 16 vCPUs (AMD EPYC).", "HSE06 levels in VASP, 4 runs (96 to 99 atoms): 117 to 148 s each on 16 vCPUs (AMD EPYC).", "r²SCAN optical spectrum in VASP, 4 runs (96 to 99 atoms): 315 to 411 s each on 16 vCPUs (AMD EPYC, Intel Xeon)."]}